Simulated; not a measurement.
{"material": "amorphous Zr₆₀W₄₀ oxide", "nominal_atomic_percent": {"O": 70.59, "W": 11.76, "Zr": 17.65}, "how_its_cells_were_made": "The learned potential PET-MAD-S 1.6 cooled 6 melts of about 102 atoms (starting temperature 4100 to 4500 K) at 91 to 99 K/ps, with its pressure corrected to DFT's, to 45% of their starting temperature, and then to 300 K in a few ps. VASP, in r²SCAN+rVV10 without spin, then relaxed each glass's atoms and volume at 0 K. Springs kept the hot anions from pairing. So fast a quench leaves more disorder than a real glass has, and the composition may really crystallise or unmix.", "cell": "Number 2 of 6. One cell's values scatter about the glass's.", "atoms_in_the_cell": {"O": 72, "W": 12, "Zr": 18}, "structure": {"method": "A learned potential's quench, last relaxed in r²SCAN+rVV10 by our DFT code.", "cubic_cell_side_angstrom": 11.153, "positions_angstrom": {"O": [[3.51, 9.94, 3.23], [5.77, 5.16, 0.63], [11.0, 4.01, 3.71], [2.04, 5.67, 3.91], [3.64, 1.41, 3.83], [10.79, 4.02, 9.1], [8.88, 1.89, 9.83], [11.03, 6.76, 5.15], [5.78, 10.45, 3.92], [0.14, 6.54, 2.44], [7.07, 6.97, 2.09], [1.25, 2.18, 5.31], [0.45, 4.7, 6.53], [10.73, 0.37, 5.68], [6.16, 4.98, 3.65], [1.22, 4.11, 1.63], [4.71, 6.41, 9.89], [3.26, 8.76, 7.56], [9.11, 8.96, 10.14], [7.74, 2.16, 7.71], [1.27, 1.86, 10.67], [7.61, 7.03, 9.84], [2.49, 8.09, 4.65], [5.38, 8.99, 9.07], [1.49, 8.49, 2.23], [9.32, 3.48, 6.72], [6.33, 0.07, 7.73], [0.14, 9.14, 4.32], [9.78, 6.03, 0.21], [6.02, 5.85, 7.84], [1.75, 11.05, 7.13], [4.04, 1.12, 6.85], [7.48, 8.49, 7.74], [10.25, 2.96, 0.9], [7.68, 0.82, 5.32], [5.41, 3.19, 8.59], [3.72, 2.9, 0.16], [3.67, 8.63, 0.51], [8.08, 4.52, 8.96], [9.84, 6.58, 8.42], [6.1, 1.76, 2.57], [1.96, 4.65, 10.25], [3.25, 6.05, 0.98], [1.97, 6.83, 8.38], [7.45, 10.7, 9.96], [9.13, 5.95, 3.5], [4.21, 0.13, 1.23], [0.22, 10.33, 9.32], [8.78, 9.28, 5.2], [4.38, 6.68, 5.72], [2.03, 2.64, 7.81], [6.02, 3.13, 5.83], [1.73, 10.86, 0.79], [9.11, 10.48, 7.47], [2.81, 10.46, 9.43], [6.62, 2.92, 10.86], [6.66, 7.74, 4.66], [3.58, 3.96, 2.57], [5.25, 9.49, 6.25], [1.0, 1.62, 2.52], [6.34, 8.68, 0.34], [10.2, 0.25, 0.48], [4.78, 0.76, 9.63], [10.62, 1.6, 8.02], [8.47, 3.39, 4.49], [4.55, 7.19, 2.96], [0.1, 8.81, 7.05], [0.39, 7.82, 10.15], [8.25, 4.2, 1.84], [3.37, 3.8, 5.16], [8.24, 5.88, 5.79], [3.44, 4.87, 7.71]], "W": [[2.7, 9.59, 1.63], [2.73, 4.38, 0.67], [0.95, 1.43, 6.9], [7.35, 6.38, 3.71], [7.7, 2.52, 5.82], [1.0, 7.28, 3.87], [4.85, 0.51, 2.97], [0.15, 1.54, 0.91], [6.97, 8.89, 9.85], [10.42, 9.77, 5.76], [9.87, 7.26, 10.08], [9.32, 3.19, 8.62]], "Zr": [[1.84, 3.28, 3.65], [6.01, 4.8, 9.69], [4.31, 10.58, 7.89], [5.09, 7.06, 0.94], [7.22, 10.1, 6.34], [6.58, 1.5, 9.31], [7.84, 6.56, 7.61], [6.52, 3.55, 1.6], [4.15, 3.03, 6.9], [4.5, 8.53, 4.63], [4.06, 5.4, 4.13], [9.63, 11.0, 9.33], [1.46, 4.88, 8.19], [3.12, 0.86, 10.71], [4.05, 6.85, 7.91], [10.19, 4.84, 1.94], [10.05, 4.88, 5.28], [1.49, 8.97, 8.57]]}}, "density": {"method": "The volume that VASP's r²SCAN+rVV10 gave after the learned potential's quench.", "known_error": "It was 4% from the measured density (root mean square) in 45 oxide glasses and dense films.", "g_per_cm3": 5.98}, "thermal_conductivity": {"method": "Calculated by the harmonic theory of Allen and Feldman, in r²SCAN+rVV10 without spin, by our plane-wave PAW DFT code. That relaxed the cell's atoms again at its volume, to 0.003 eV/Å, and found its force constants by perturbation theory, at 500 eV and Γ. They were interpolated to 4×4×4 wavevectors, with the long-ranged forces of the Born charges. A mode's diffusivity sums its couplings to the others by the heat flux, and we gave that sum's delta function a Gaussian's standard deviation of 1.1 meV, which is four spacings of the lower half of the modes. The modes have Bose–Einstein statistics, and the structure is frozen at every temperature. Anharmonicity, the long free paths of sound waves, any electrons' heat and a film's interfaces are left out.", "known_error": "It usually reads low, and it failed its check on films. For about 55 bulk oxide glasses at room temperature, it gave a median 0.8 of the measured value, and 0.65 to 1.1 for eight in ten. About a quarter of those were measured as diffusivities, which we multiplied by our own heat capacities. For 19 oxide and nitride films the median was 0.8 too, but that range was 0.5 to 1.6, and it predicted the changes between one laboratory's films no better than assuming none. In–Zn and In–Ga–Zn oxides read 0.45 to 0.75, and no oxide of Hf or Zr could be checked. Other temperatures are nearly unchecked, and the cold values can be much lower still, as Si₃N₄'s was at 100 K.", "at_300_k_w_per_m_k": 0.784, "along_x_y_and_z_at_300_k_w_per_m_k": [0.847, 0.846, 0.657], "by_temperature_w_per_m_k": {"100 K": 0.397, "150 K": 0.547, "200 K": 0.652, "250 K": 0.728, "300 K": 0.784, "400 K": 0.856, "500 K": 0.898, "600 K": 0.925}}, "dielectric_response": {"method": "Perturbation theory in r²SCAN+rVV10 by our DFT code, on a shifted 2×2×2 mesh, with the ions' part from the harmonic modes at Γ. One soft mode can dominate that part in a cell.", "known_error": "These weren't themselves checked against measurements. In 356 oxide cells both constants were a median 2% above those of a method in VASP, whose static constant erred by about 25% against measured oxides. That one was 1.6 to 1.8 times too high for five of nine films with much La or Zr, and only 0.4 to 0.6 of the four highest measured constants, those of Nb₂O₅, SrTa₂O₆, LaLuO₃ and a bismuth borate.", "electronic_dielectric_constant": 4.32, "static_dielectric_constant": 20.3, "mean_born_charges_e": {"O": -2.29, "W": 5.4, "Zr": 5.58}}, "run_times": ["r²SCAN+rVV10 relaxation, perturbation theory with a field and Allen–Feldman sums in our DFT code (102 atoms): 592 s on 16 vCPUs (AMD EPYC)."]}